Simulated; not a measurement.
{"material": "amorphous Zr₀.₆Al₀.₄O₁.₈ on GaN", "family": "amorphous insulators on GaN and silicon carbide", "design": {"channel": "GaN", "host": "Zr", "guest": "Al", "share": 0.4, "nitrogen": 0}, "what": "one periodic stack of amorphous Zr₀.₆Al₀.₄O₁.₈ and GaN(0001), with two interfaces", "formula": "Al16Ga120Zr24H18N120O81", "method": "Quenched from the melt with the learned potential PET-MAD, and partly relaxed in r²SCAN with the channel's inner planes held. The barriers use this stack's line-up, HSE06 edges for the channel, and dielectric-dependent PBE0 edges for the vibrating glass. The channel is two mirrored halves, whose backs are capped with hydrogen and face each other across a gap.", "check_against_measurements": {"summary": "Barriers for holes were compared with 18 photoemission values from three groups, mostly of simple oxides on GaN. A change of insulator within one group's values was 0.63 eV off, against 1.03 eV for predicting no change, but among the metal oxides alone it was hardly better than predicting no change. Barriers for electrons failed the same check (1.6 eV off, no better than no change), and oxynitrides, the interface's own dipole and the other properties are unchecked.", "properties": {"barrier for holes": {"bar": "missed, with an error in a change of 0.63 eV, where 0.5 was allowed and predicting no change gives 1.03", "least_change_taken_as_resolved": "0.65 eV"}}, "failed": {"barrier for electrons": "an error in a change of 1.63 eV, against a bar of 0.50 and 1.60 for predicting no change"}}, "known_limit": "Against 12 measured cases on GaN and SiC, ten of this method's conduction edges were within about 0.8 eV, as often high as low. MgO's was about 3 eV too low, and that of an oxide of Al and Ti 1.5 eV too high. So a change in the barrier for electrons between insulators was no better than predicting none.", "caveats": ["By our own rule, a cell is partly crystallised if its cations' strongest Bragg peak is over half a perfect crystal's. Glassy ones have 0.15 to 0.4 of it, and some lie between.", "The hybrid's gaps of these glasses can miss those of real films by about 2 eV either way. Silica's is 9.9 eV against a measured 8.9 (Afanas'ev and Stesmans, 2000), and MgO's barriers on GaN are 2.3 eV for holes and 0.1 for electrons, against a measured 1.2 and 2.8 (Supardan and colleagues, 2019)."], "against_photoemission": "This very pair wasn't compared. In the check's ZrO₂ on GaN, the insulator's conduction edge over the channel's valence edge is 0.32 eV below one group's measured value, and the barrier for holes is 0.75 eV above one group's measured value. This design may miss by another amount.", "quench_ps": 13.8, "partly_crystallised": false, "strongest_bragg_peak_of_the_cations": 0.355, "barriers_ev": {"electrons": 1.861, "holes": 1.065}, "r2scan_gap_at_one_k_point_ev": 2.328, "largest_force_left_ev_angstrom": 0.049, "structure_from_learned_potential": {"lattice_angstrom": [[9.567, 5.524, 0.0], [-9.567, 5.524, 0.0], [0.0, 0.0, 45.341]], "sites_fractional": [["Ga", 0.0019, 0.5007, 0.6195], ["Ga", 0.171, 0.8373, 0.6184], ["Ga", 0.0039, 0.0025, 0.6212], ["Ga", 0.1703, 0.3334, 0.6223], ["Ga", 0.3306, 0.6652, 0.6173], ["Ga", 0.3366, 0.1693, 0.6173], ["Ga", 0.5022, 0.5017, 0.6163], ["Ga", 0.6642, 0.8312, 0.6183], ["Ga", 0.5004, 0.9991, 0.6184], ["Ga", 0.6668, 0.3326, 0.6161], ["Ga", 0.8401, 0.6686, 0.6167], ["Ga", 0.8346, 0.1648, 0.6222], ["N", 0.1641, 0.6673, 0.6043], ["N", 0.3373, 0.0027, 0.6037], ["N", 0.1672, 0.1671, 0.6054], ["N", 0.3323, 0.4984, 0.6047], ["N", 0.4995, 0.8329, 0.604], ["N", 0.5022, 0.3346, 0.6029], ["N", 0.6719, 0.6692, 0.6039], ["N", 0.835, 0.9997, 0.6066], ["N", 0.6701, 0.1654, 0.6053], ["N", 0.8352, 0.4986, 0.6038], ["N", 0.0041, 0.8387, 0.6046], ["N", 0.0015, 0.3315, 0.607], ["Ga", 0.1657, 0.6667, 0.5615], ["Ga", 0.3339, 0.0003, 0.5612], ["Ga", 0.1662, 0.1668, 0.5623], ["Ga", 0.3321, 0.4989, 0.5617], ["Ga", 0.5, 0.8334, 0.5613], ["Ga", 0.5001, 0.3332, 0.5606], ["Ga", 0.6676, 0.6673, 0.5611], ["Ga", 0.8342, 0.0004, 0.5626], ["Ga", 0.6676, 0.1659, 0.5619], ["Ga", 0.8341, 0.4999, 0.5611], ["Ga", 0.0011, 0.8351, 0.5617], ["Ga", 0.0002, 0.3326, 0.563], ["N", 0.0, 0.5, 0.5474], ["N", 0.1667, 0.8333, 0.5474], ["N", 0.0, 0.0, 0.5474], ["N", 0.1667, 0.3333, 0.5474], ["N", 0.3333, 0.6667, 0.5474], ["N", 0.3333, 0.1667, 0.5474], ["N", 0.5, 0.5, 0.5474], ["N", 0.6667, 0.8333, 0.5474], ["N", 0.5, 0.0, 0.5474], ["N", 0.6667, 0.3333, 0.5474], ["N", 0.8333, 0.6667, 0.5474], ["N", 0.8333, 0.1667, 0.5474], ["Ga", 0.0, 0.5, 0.5043], ["Ga", 0.1667, 0.8333, 0.5043], ["Ga", 0.0, 0.0, 0.5043], ["Ga", 0.1667, 0.3333, 0.5043], ["Ga", 0.3333, 0.6667, 0.5043], ["Ga", 0.3333, 0.1667, 0.5043], ["Ga", 0.5, 0.5, 0.5043], ["Ga", 0.6667, 0.8333, 0.5043], ["Ga", 0.5, 0.0, 0.5043], ["Ga", 0.6667, 0.3333, 0.5043], ["Ga", 0.8333, 0.6667, 0.5043], ["Ga", 0.8333, 0.1667, 0.5043], ["N", 0.1667, 0.6667, 0.4901], ["N", 0.3333, 1.0, 0.4901], ["N", 0.1667, 0.1667, 0.4901], ["N", 0.3333, 0.5, 0.4901], ["N", 0.5, 0.8333, 0.4901], ["N", 0.5, 0.3333, 0.4901], ["N", 0.6667, 0.6667, 0.4901], ["N", 0.8333, 1.0, 0.4901], ["N", 0.6667, 0.1667, 0.4901], ["N", 0.8333, 0.5, 0.4901], ["N", 0.0, 0.8333, 0.4901], ["N", 1.0, 0.3333, 0.4901], ["Ga", 0.1667, 0.6667, 0.447], ["Ga", 0.3333, 1.0, 0.447], ["Ga", 0.1667, 0.1667, 0.447], ["Ga", 0.3333, 0.5, 0.447], ["Ga", 0.5, 0.8333, 0.447], ["Ga", 0.5, 0.3333, 0.447], ["Ga", 0.6667, 0.6667, 0.447], ["Ga", 0.8333, 1.0, 0.447], ["Ga", 0.6667, 0.1667, 0.447], ["Ga", 0.8333, 0.5, 0.447], ["Ga", 0.0, 0.8333, 0.447], ["Ga", 1.0, 0.3333, 0.447], ["N", 0.0, 0.5, 0.4329], ["N", 0.1667, 0.8333, 0.4329], ["N", 0.0, 0.0, 0.4329], ["N", 0.1667, 0.3333, 0.4329], ["N", 0.3333, 0.6667, 0.4329], ["N", 0.3333, 0.1667, 0.4329], ["N", 0.5, 0.5, 0.4329], ["N", 0.6667, 0.8333, 0.4329], ["N", 0.5, 0.0, 0.4329], ["N", 0.6667, 0.3333, 0.4329], ["N", 0.8333, 0.6667, 0.4329], ["N", 0.8333, 0.1667, 0.4329], ["Ga", 0.0, 0.5, 0.3897], ["Ga", 0.1667, 0.8333, 0.3897], ["Ga", 0.0, 0.0, 0.3897], ["Ga", 0.1667, 0.3333, 0.3897], ["Ga", 0.3333, 0.6667, 0.3897], ["Ga", 0.3333, 0.1667, 0.3897], ["Ga", 0.5, 0.5, 0.3897], ["Ga", 0.6667, 0.8333, 0.3897], ["Ga", 0.5, 0.0, 0.3897], ["Ga", 0.6667, 0.3333, 0.3897], ["Ga", 0.8333, 0.6667, 0.3897], ["Ga", 0.8333, 0.1667, 0.3897], ["N", 0.1667, 0.6667, 0.3756], ["N", 0.3333, 1.0, 0.3756], ["N", 0.1667, 0.1667, 0.3756], ["N", 0.3333, 0.5, 0.3756], ["N", 0.5, 0.8333, 0.3756], ["N", 0.5, 0.3333, 0.3756], ["N", 0.6667, 0.6667, 0.3756], ["N", 0.8333, 1.0, 0.3756], ["N", 0.6667, 0.1667, 0.3756], ["N", 0.8333, 0.5, 0.3756], ["N", 0.0, 0.8333, 0.3756], ["N", 1.0, 0.3333, 0.3756], ["H", 0.3333, 1.0, 0.3531], ["H", 0.1667, 0.1667, 0.3531], ["H", 0.3333, 0.5, 0.3531], ["H", 0.5, 0.8333, 0.3531], ["H", 0.6667, 0.6667, 0.3531], ["H", 0.6667, 0.1667, 0.3531], ["H", 0.8333, 0.5, 0.3531], ["H", 0.0, 0.8333, 0.3531], ["H", 1.0, 0.3333, 0.3531], ["Ga", 0.9989, 0.4985, 0.9989], ["Ga", 0.1689, 0.8333, 0.0025], ["Ga", 0.0009, 0.9985, 0.0003], ["Ga", 0.1665, 0.3408, 0.9992], ["Ga", 0.3367, 0.6666, 0.9998], ["Ga", 0.3359, 0.1664, 0.0032], ["Ga", 0.4965, 0.498, 0.9978], ["Ga", 0.6694, 0.8361, 0.0015], ["Ga", 0.5003, 0.9965, 0.0002], ["Ga", 0.6648, 0.3365, 0.9972], ["Ga", 0.8323, 0.6634, 0.0027], ["Ga", 0.8399, 0.171, 0.9993], ["N", 0.1676, 0.6649, 0.0132], ["N", 0.3355, 0.9979, 0.0158], ["N", 0.1667, 0.1693, 0.0125], ["N", 0.336, 0.501, 0.0145], ["N", 0.5016, 0.8339, 0.0152], ["N", 0.5021, 0.3368, 0.0142], ["N", 0.6639, 0.6646, 0.0131], ["N", 0.8373, 0.0027, 0.0145], ["N", 0.6673, 0.1684, 0.0112], ["N", 0.8312, 0.4956, 0.0145], ["N", 0.0013, 0.8334, 0.0152], ["N", 0.0002, 0.3357, 0.0152], ["Ga", 0.1667, 0.6653, 0.0569], ["Ga", 0.3341, 0.9994, 0.0582], ["Ga", 0.1661, 0.1676, 0.0568], ["Ga", 0.3341, 0.5, 0.057], ["Ga", 0.4998, 0.8333, 0.0576], ["Ga", 0.5018, 0.3353, 0.0571], ["Ga", 0.6652, 0.6657, 0.057], ["Ga", 0.8341, 0.0008, 0.0574], ["Ga", 0.6671, 0.1676, 0.0561], ["Ga", 0.8331, 0.4982, 0.0572], ["Ga", 0.0002, 0.8337, 0.058], ["Ga", 0.0002, 0.3338, 0.0574], ["N", 0.0, 0.5, 0.0714], ["N", 0.1667, 0.8333, 0.0714], ["N", 0.0, 0.0, 0.0714], ["N", 0.1667, 0.3333, 0.0714], ["N", 0.3333, 0.6667, 0.0714], ["N", 0.3333, 0.1667, 0.0714], ["N", 0.5, 0.5, 0.0714], ["N", 0.6667, 0.8333, 0.0714], ["N", 0.5, 0.0, 0.0714], ["N", 0.6667, 0.3333, 0.0714], ["N", 0.8333, 0.6667, 0.0714], ["N", 0.8333, 0.1667, 0.0714], ["Ga", 0.0, 0.5, 0.1146], ["Ga", 0.1667, 0.8333, 0.1146], ["Ga", 0.0, 0.0, 0.1146], ["Ga", 0.1667, 0.3333, 0.1146], ["Ga", 0.3333, 0.6667, 0.1146], ["Ga", 0.3333, 0.1667, 0.1146], ["Ga", 0.5, 0.5, 0.1146], ["Ga", 0.6667, 0.8333, 0.1146], ["Ga", 0.5, 0.0, 0.1146], ["Ga", 0.6667, 0.3333, 0.1146], ["Ga", 0.8333, 0.6667, 0.1146], ["Ga", 0.8333, 0.1667, 0.1146], ["N", 0.1667, 0.6667, 0.1287], ["N", 0.3333, 1.0, 0.1287], ["N", 0.1667, 0.1667, 0.1287], ["N", 0.3333, 0.5, 0.1287], ["N", 0.5, 0.8333, 0.1287], ["N", 0.5, 0.3333, 0.1287], ["N", 0.6667, 0.6667, 0.1287], ["N", 0.8333, 1.0, 0.1287], ["N", 0.6667, 0.1667, 0.1287], ["N", 0.8333, 0.5, 0.1287], ["N", 0.0, 0.8333, 0.1287], ["N", 1.0, 0.3333, 0.1287], ["Ga", 0.1667, 0.6667, 0.1718], ["Ga", 0.3333, 1.0, 0.1718], ["Ga", 0.1667, 0.1667, 0.1718], ["Ga", 0.3333, 0.5, 0.1718], ["Ga", 0.5, 0.8333, 0.1718], ["Ga", 0.5, 0.3333, 0.1718], ["Ga", 0.6667, 0.6667, 0.1718], ["Ga", 0.8333, 1.0, 0.1718], ["Ga", 0.6667, 0.1667, 0.1718], ["Ga", 0.8333, 0.5, 0.1718], ["Ga", 0.0, 0.8333, 0.1718], ["Ga", 1.0, 0.3333, 0.1718], ["N", 0.0, 0.5, 0.186], ["N", 0.1667, 0.8333, 0.186], ["N", 0.0, 0.0, 0.186], ["N", 0.1667, 0.3333, 0.186], ["N", 0.3333, 0.6667, 0.186], ["N", 0.3333, 0.1667, 0.186], ["N", 0.5, 0.5, 0.186], ["N", 0.6667, 0.8333, 0.186], ["N", 0.5, 0.0, 0.186], ["N", 0.6667, 0.3333, 0.186], ["N", 0.8333, 0.6667, 0.186], ["N", 0.8333, 0.1667, 0.186], ["Ga", 0.0, 0.5, 0.2291], ["Ga", 0.1667, 0.8333, 0.2291], ["Ga", 0.0, 0.0, 0.2291], ["Ga", 0.1667, 0.3333, 0.2291], ["Ga", 0.3333, 0.6667, 0.2291], ["Ga", 0.3333, 0.1667, 0.2291], ["Ga", 0.5, 0.5, 0.2291], ["Ga", 0.6667, 0.8333, 0.2291], ["Ga", 0.5, 0.0, 0.2291], ["Ga", 0.6667, 0.3333, 0.2291], ["Ga", 0.8333, 0.6667, 0.2291], ["Ga", 0.8333, 0.1667, 0.2291], ["N", 0.1667, 0.6667, 0.2432], ["N", 0.3333, 1.0, 0.2432], ["N", 0.1667, 0.1667, 0.2432], ["N", 0.3333, 0.5, 0.2432], ["N", 0.5, 0.8333, 0.2432], ["N", 0.5, 0.3333, 0.2432], ["N", 0.6667, 0.6667, 0.2432], ["N", 0.8333, 1.0, 0.2432], ["N", 0.6667, 0.1667, 0.2432], ["N", 0.8333, 0.5, 0.2432], ["N", 0.0, 0.8333, 0.2432], ["N", 1.0, 0.3333, 0.2432], ["H", 0.3333, 1.0, 0.2657], ["H", 0.1667, 0.1667, 0.2657], ["H", 0.3333, 0.5, 0.2657], ["H", 0.5, 0.8333, 0.2657], ["H", 0.6667, 0.6667, 0.2657], ["H", 0.6667, 0.1667, 0.2657], ["H", 0.8333, 0.5, 0.2657], ["H", 0.0, 0.8333, 0.2657], ["H", 1.0, 0.3333, 0.2657], ["O", 0.9841, 0.9598, 0.9586], ["Al", 0.5249, 0.8426, 0.9421], ["O", 0.8027, 0.9655, 0.7446], ["O", 0.8282, 0.5618, 0.7465], ["O", 0.1738, 0.3177, 0.6625], ["O", 0.0031, 0.4365, 0.7444], ["O", 0.0063, 0.1395, 0.7138], ["O", 0.6538, 0.3669, 0.9558], ["O", 0.7219, 0.542, 0.8985], ["O", 0.6662, 0.0564, 0.8001], ["O", 0.6702, 0.4234, 0.8347], ["O", 0.4975, 0.3028, 0.8882], ["Zr", 0.8885, 0.4658, 0.8274], ["Zr", 0.0033, 0.7396, 0.7585], ["Zr", 0.6266, 0.8244, 0.8782], ["O", 0.6671, 0.988, 0.9136], ["O", 0.9771, 0.2157, 0.78], ["O", 0.7771, 0.3777, 0.7874], ["Al", 0.8193, 0.4983, 0.6744], ["Al", 0.8069, 0.3784, 0.7467], ["O", 0.0484, 0.9056, 0.7853], ["Zr", 0.0703, 0.5224, 0.7026], ["O", 0.8083, 0.7969, 0.6945], ["Zr", 0.4165, 0.5969, 0.7446], ["O", 0.4674, 0.9572, 0.9586], ["O", 0.9598, 0.1792, 0.9073], ["Zr", 0.5303, 0.0027, 0.837], ["Zr", 0.02, 0.0564, 0.7621], ["Al", 0.6633, 0.5149, 0.7323], ["O", 0.5273, 0.6621, 0.7062], ["Zr", 0.682, 0.1772, 0.6913], ["O", 0.6791, 0.6889, 0.8583], ["Al", 0.3148, 0.3265, 0.7957], ["O", 0.9735, 0.4818, 0.9587], ["O", 0.145, 0.4404, 0.9091], ["O", 0.183, 0.7487, 0.7608], ["O", 0.6312, 0.8007, 0.6587], ["O", 0.3704, 0.1469, 0.9644], ["O", 0.7374, 0.1931, 0.737], ["Zr", 0.1922, 0.1983, 0.6931], ["O", 0.5755, 0.5617, 0.7583], ["O", 0.488, 0.7222, 0.912], ["O", 0.4488, 0.4428, 0.8212], ["O", 0.9847, 0.7288, 0.9142], ["Al", 0.6451, 0.6586, 0.6783], ["O", 0.8555, 0.3515, 0.9132], ["O", 0.032, 0.6754, 0.7071], ["O", 0.5262, 0.5018, 0.6561], ["O", 0.4357, 0.2808, 0.7814], ["O", 0.6148, 0.3449, 0.7443], ["Al", 0.3405, 0.8537, 0.7445], ["Al", 0.1216, 0.0796, 0.8391], ["O", 0.4664, 0.7965, 0.7542], ["Al", 0.0035, 0.3523, 0.9382], ["O", 0.1877, 0.8771, 0.658], ["O", 0.8605, 0.666, 0.9629], ["Al", 0.9128, 0.8328, 0.8116], ["Zr", 0.5429, 0.4729, 0.8616], ["O", 0.8397, 0.6587, 0.7996], ["O", 0.8483, 0.2837, 0.8475], ["O", 0.8098, 0.1371, 0.6637], ["Zr", 0.828, 0.9869, 0.696], ["Zr", 0.0228, 0.8426, 0.6877], ["O", 0.0485, 0.4746, 0.8063], ["Al", 0.5086, 0.3457, 0.676], ["O", 0.3787, 0.6839, 0.9602], ["Zr", 0.6345, 0.4464, 0.7922], ["O", 0.3986, 0.333, 0.7075], ["Al", 0.004, 0.8154, 0.9475], ["Al", 0.3479, 0.0091, 0.6789], ["O", 0.0024, 0.8837, 0.7318], ["Zr", 0.8504, 0.0061, 0.9337], ["Zr", 0.4473, 0.2937, 0.9316], ["O", 0.668, 0.3408, 0.6579], ["O", 0.3634, 0.1888, 0.6576], ["Zr", 0.8794, 0.7284, 0.8779], ["O", 0.7371, 0.0186, 0.8561], ["O", 0.9782, 0.494, 0.6602], ["O", 0.261, 0.2762, 0.9241], ["O", 0.2642, 0.4383, 0.7735], ["O", 0.1641, 0.398, 0.9615], ["O", 0.5752, 0.125, 0.8745], ["O", 0.6776, 0.8717, 0.9616], ["Zr", 0.6529, 0.0073, 0.7563], ["O", 0.4457, 0.0281, 0.7555], ["O", 0.3699, 0.03, 0.8411], ["Zr", 0.4495, 0.7843, 0.6854], ["O", 0.1708, 0.1635, 0.8045], ["O", 0.3116, 0.6656, 0.6571], ["O", 0.3746, 0.4656, 0.8844], ["O", 0.6756, 0.5166, 0.6946], ["O", 0.0073, 0.0059, 0.6636], ["O", 0.4896, 0.9929, 0.6594], ["Zr", 0.8258, 0.507, 0.9312], ["Zr", 0.877, 0.1355, 0.8204], ["O", 0.4786, 0.8181, 0.8512], ["O", 0.3436, 0.869, 0.7055], ["O", 0.864, 0.9601, 0.8042], ["O", 0.2686, 0.5886, 0.7161], ["O", 0.8259, 0.869, 0.9014], ["O", 0.2131, 0.1746, 0.7454], ["O", 0.8297, 0.3907, 0.7037], ["O", 0.6357, 0.9753, 0.7058], ["O", 0.3554, 0.0635, 0.9122], ["O", 0.8678, 0.6643, 0.657], ["Al", 0.3921, 0.122, 0.8749], ["O", 0.0373, 0.1808, 0.8496], ["Zr", 0.3336, 0.5184, 0.9303], ["Zr", 0.7671, 0.1799, 0.8871], ["Zr", 0.4055, 0.1837, 0.7409], ["O", 0.2229, 0.0286, 0.7015], ["O", 0.997, 0.8969, 0.8461], ["O", 0.4641, 0.4675, 0.9564], ["Zr", 0.1659, 0.2829, 0.8866], ["Al", 0.0812, 0.4017, 0.7757], ["O", 0.9469, 0.6195, 0.8558], ["Al", 0.3349, 0.99, 0.9462], ["O", 0.2435, 0.1551, 0.8677], ["O", 0.1723, 0.8596, 0.9609], ["O", 0.4983, 0.1666, 0.6994], ["O", 0.8856, 0.1853, 0.9598]]}, "structure_after_r2scan": {"lattice_angstrom": [[9.567, 5.524, 0.0], [-9.567, 5.524, 0.0], [0.0, 0.0, 45.341]], "sites_fractional": [["Ga", 0.0006, 0.5002, 0.6196], ["Ga", 0.1695, 0.8371, 0.6185], ["Ga", 0.002, 0.0019, 0.6212], ["Ga", 0.1688, 0.3331, 0.622], ["Ga", 0.3296, 0.6652, 0.6173], ["Ga", 0.3347, 0.1685, 0.6172], ["Ga", 0.5007, 0.5008, 0.6165], ["Ga", 0.6625, 0.8306, 0.6186], ["Ga", 0.499, 0.9989, 0.6185], ["Ga", 0.6655, 0.3322, 0.6161], ["Ga", 0.8386, 0.6681, 0.6169], ["Ga", 0.8328, 0.1641, 0.6221], ["N", 0.1629, 0.6672, 0.6044], ["N", 0.3359, 0.0022, 0.6037], ["N", 0.1655, 0.1665, 0.6054], ["N", 0.3313, 0.4983, 0.6047], ["N", 0.4986, 0.833, 0.6041], ["N", 0.5008, 0.334, 0.603], ["N", 0.6704, 0.6688, 0.6041], ["N", 0.8334, 0.9991, 0.6066], ["N", 0.6688, 0.1652, 0.6054], ["N", 0.8342, 0.4985, 0.6039], ["N", 0.0026, 0.8382, 0.6047], ["N", 0.9999, 0.3311, 0.607], ["Ga", 0.1656, 0.6668, 0.5616], ["Ga", 0.3338, 0.0003, 0.5613], ["Ga", 0.1659, 0.1667, 0.5622], ["Ga", 0.3321, 0.4989, 0.5617], ["Ga", 0.4999, 0.8335, 0.5614], ["Ga", 0.4999, 0.3332, 0.5607], ["Ga", 0.6675, 0.6674, 0.5613], ["Ga", 0.8339, 0.0003, 0.5627], ["Ga", 0.6674, 0.1659, 0.5619], ["Ga", 0.834, 0.5, 0.5612], ["Ga", 0.0009, 0.8351, 0.5618], ["Ga", 0.0, 0.3326, 0.563], ["N", 0.0, 0.5, 0.5474], ["N", 0.1667, 0.8333, 0.5474], ["N", 0.0, 0.0, 0.5474], ["N", 0.1667, 0.3333, 0.5474], ["N", 0.3333, 0.6667, 0.5474], ["N", 0.3333, 0.1667, 0.5474], ["N", 0.5, 0.5, 0.5474], ["N", 0.6667, 0.8333, 0.5474], ["N", 0.5, 0.0, 0.5474], ["N", 0.6667, 0.3333, 0.5474], ["N", 0.8333, 0.6667, 0.5474], ["N", 0.8333, 0.1667, 0.5474], ["Ga", 0.0, 0.5, 0.5043], ["Ga", 0.1667, 0.8333, 0.5043], ["Ga", 0.0, 0.0, 0.5043], ["Ga", 0.1667, 0.3333, 0.5043], ["Ga", 0.3333, 0.6667, 0.5043], ["Ga", 0.3333, 0.1667, 0.5043], ["Ga", 0.5, 0.5, 0.5043], ["Ga", 0.6667, 0.8333, 0.5043], ["Ga", 0.5, 0.0, 0.5043], ["Ga", 0.6667, 0.3333, 0.5043], ["Ga", 0.8333, 0.6667, 0.5043], ["Ga", 0.8333, 0.1667, 0.5043], ["N", 0.1667, 0.6667, 0.4901], ["N", 0.3333, 1.0, 0.4901], ["N", 0.1667, 0.1667, 0.4901], ["N", 0.3333, 0.5, 0.4901], ["N", 0.5, 0.8333, 0.4901], ["N", 0.5, 0.3333, 0.4901], ["N", 0.6667, 0.6667, 0.4901], ["N", 0.8333, 1.0, 0.4901], ["N", 0.6667, 0.1667, 0.4901], ["N", 0.8333, 0.5, 0.4901], ["N", 0.0, 0.8333, 0.4901], ["N", 1.0, 0.3333, 0.4901], ["Ga", 0.1667, 0.6667, 0.447], ["Ga", 0.3333, 1.0, 0.447], ["Ga", 0.1667, 0.1667, 0.447], ["Ga", 0.3333, 0.5, 0.447], ["Ga", 0.5, 0.8333, 0.447], ["Ga", 0.5, 0.3333, 0.447], ["Ga", 0.6667, 0.6667, 0.447], ["Ga", 0.8333, 1.0, 0.447], ["Ga", 0.6667, 0.1667, 0.447], ["Ga", 0.8333, 0.5, 0.447], ["Ga", 0.0, 0.8333, 0.447], ["Ga", 1.0, 0.3333, 0.447], ["N", 0.0, 0.5, 0.4329], ["N", 0.1667, 0.8333, 0.4329], ["N", 0.0, 0.0, 0.4329], ["N", 0.1667, 0.3333, 0.4329], ["N", 0.3333, 0.6667, 0.4329], ["N", 0.3333, 0.1667, 0.4329], ["N", 0.5, 0.5, 0.4329], ["N", 0.6667, 0.8333, 0.4329], ["N", 0.5, 0.0, 0.4329], ["N", 0.6667, 0.3333, 0.4329], ["N", 0.8333, 0.6667, 0.4329], ["N", 0.8333, 0.1667, 0.4329], ["Ga", 0.0, 0.5, 0.3897], ["Ga", 0.1667, 0.8333, 0.3897], ["Ga", 0.0, 0.0, 0.3897], ["Ga", 0.1667, 0.3333, 0.3897], ["Ga", 0.3333, 0.6667, 0.3897], ["Ga", 0.3333, 0.1667, 0.3897], ["Ga", 0.5, 0.5, 0.3897], ["Ga", 0.6667, 0.8333, 0.3897], ["Ga", 0.5, 0.0, 0.3897], ["Ga", 0.6667, 0.3333, 0.3897], ["Ga", 0.8333, 0.6667, 0.3897], ["Ga", 0.8333, 0.1667, 0.3897], ["N", 0.1667, 0.6667, 0.3756], ["N", 0.3333, 1.0, 0.3756], ["N", 0.1667, 0.1667, 0.3756], ["N", 0.3333, 0.5, 0.3756], ["N", 0.5, 0.8333, 0.3756], ["N", 0.5, 0.3333, 0.3756], ["N", 0.6667, 0.6667, 0.3756], ["N", 0.8333, 1.0, 0.3756], ["N", 0.6667, 0.1667, 0.3756], ["N", 0.8333, 0.5, 0.3756], ["N", 0.0, 0.8333, 0.3756], ["N", 1.0, 0.3333, 0.3756], ["H", 0.3333, 1.0, 0.3531], ["H", 0.1667, 0.1667, 0.3531], ["H", 0.3333, 0.5, 0.3531], ["H", 0.5, 0.8333, 0.3531], ["H", 0.6667, 0.6667, 0.3531], ["H", 0.6667, 0.1667, 0.3531], ["H", 0.8333, 0.5, 0.3531], ["H", 0.0, 0.8333, 0.3531], ["H", 1.0, 0.3333, 0.3531], ["Ga", 0.9979, 0.4977, 0.9987], ["Ga", 0.1679, 0.8332, 0.0024], ["Ga", 0.9998, 0.9982, 0.0002], ["Ga", 0.1654, 0.3406, 0.999], ["Ga", 0.3359, 0.6663, 0.9998], ["Ga", 0.3353, 0.1664, 0.0032], ["Ga", 0.4955, 0.4974, 0.9976], ["Ga", 0.6684, 0.8358, 0.0014], ["Ga", 0.4993, 0.9961, 0.0001], ["Ga", 0.6641, 0.3365, 0.9971], ["Ga", 0.832, 0.6631, 0.0027], ["Ga", 0.8388, 0.1708, 0.9994], ["N", 0.1667, 0.6648, 0.0131], ["N", 0.335, 0.9979, 0.0156], ["N", 0.166, 0.169, 0.0125], ["N", 0.3353, 0.5008, 0.0144], ["N", 0.501, 0.8338, 0.0151], ["N", 0.5015, 0.3366, 0.0141], ["N", 0.6634, 0.6644, 0.013], ["N", 0.8366, 0.0024, 0.0145], ["N", 0.6662, 0.1682, 0.0113], ["N", 0.8307, 0.4953, 0.0144], ["N", 0.0008, 0.8336, 0.0152], ["N", 0.9996, 0.3355, 0.0152], ["Ga", 0.1665, 0.6653, 0.0568], ["Ga", 0.334, 0.9994, 0.0581], ["Ga", 0.1659, 0.1676, 0.0567], ["Ga", 0.3339, 0.5, 0.0569], ["Ga", 0.4997, 0.8333, 0.0576], ["Ga", 0.5017, 0.3353, 0.057], ["Ga", 0.665, 0.6656, 0.0568], ["Ga", 0.834, 0.0009, 0.0573], ["Ga", 0.6669, 0.1676, 0.056], ["Ga", 0.833, 0.4982, 0.0571], ["Ga", 0.0002, 0.8338, 0.0579], ["Ga", 0.0001, 0.3339, 0.0573], ["N", 0.0, 0.5, 0.0714], ["N", 0.1667, 0.8333, 0.0714], ["N", 0.0, 0.0, 0.0714], ["N", 0.1667, 0.3333, 0.0714], ["N", 0.3333, 0.6667, 0.0714], ["N", 0.3333, 0.1667, 0.0714], ["N", 0.5, 0.5, 0.0714], ["N", 0.6667, 0.8333, 0.0714], ["N", 0.5, 0.0, 0.0714], ["N", 0.6667, 0.3333, 0.0714], ["N", 0.8333, 0.6667, 0.0714], ["N", 0.8333, 0.1667, 0.0714], ["Ga", 0.0, 0.5, 0.1146], ["Ga", 0.1667, 0.8333, 0.1146], ["Ga", 0.0, 0.0, 0.1146], ["Ga", 0.1667, 0.3333, 0.1146], ["Ga", 0.3333, 0.6667, 0.1146], ["Ga", 0.3333, 0.1667, 0.1146], ["Ga", 0.5, 0.5, 0.1146], ["Ga", 0.6667, 0.8333, 0.1146], ["Ga", 0.5, 0.0, 0.1146], ["Ga", 0.6667, 0.3333, 0.1146], ["Ga", 0.8333, 0.6667, 0.1146], ["Ga", 0.8333, 0.1667, 0.1146], ["N", 0.1667, 0.6667, 0.1287], ["N", 0.3333, 1.0, 0.1287], ["N", 0.1667, 0.1667, 0.1287], ["N", 0.3333, 0.5, 0.1287], ["N", 0.5, 0.8333, 0.1287], ["N", 0.5, 0.3333, 0.1287], ["N", 0.6667, 0.6667, 0.1287], ["N", 0.8333, 1.0, 0.1287], ["N", 0.6667, 0.1667, 0.1287], ["N", 0.8333, 0.5, 0.1287], ["N", 0.0, 0.8333, 0.1287], ["N", 1.0, 0.3333, 0.1287], ["Ga", 0.1667, 0.6667, 0.1718], ["Ga", 0.3333, 1.0, 0.1718], ["Ga", 0.1667, 0.1667, 0.1718], ["Ga", 0.3333, 0.5, 0.1718], ["Ga", 0.5, 0.8333, 0.1718], ["Ga", 0.5, 0.3333, 0.1718], ["Ga", 0.6667, 0.6667, 0.1718], ["Ga", 0.8333, 1.0, 0.1718], ["Ga", 0.6667, 0.1667, 0.1718], ["Ga", 0.8333, 0.5, 0.1718], ["Ga", 0.0, 0.8333, 0.1718], ["Ga", 1.0, 0.3333, 0.1718], ["N", 0.0, 0.5, 0.186], ["N", 0.1667, 0.8333, 0.186], ["N", 0.0, 0.0, 0.186], ["N", 0.1667, 0.3333, 0.186], ["N", 0.3333, 0.6667, 0.186], ["N", 0.3333, 0.1667, 0.186], ["N", 0.5, 0.5, 0.186], ["N", 0.6667, 0.8333, 0.186], ["N", 0.5, 0.0, 0.186], ["N", 0.6667, 0.3333, 0.186], ["N", 0.8333, 0.6667, 0.186], ["N", 0.8333, 0.1667, 0.186], ["Ga", 0.0, 0.5, 0.2291], ["Ga", 0.1667, 0.8333, 0.2291], ["Ga", 0.0, 0.0, 0.2291], ["Ga", 0.1667, 0.3333, 0.2291], ["Ga", 0.3333, 0.6667, 0.2291], ["Ga", 0.3333, 0.1667, 0.2291], ["Ga", 0.5, 0.5, 0.2291], ["Ga", 0.6667, 0.8333, 0.2291], ["Ga", 0.5, 0.0, 0.2291], ["Ga", 0.6667, 0.3333, 0.2291], ["Ga", 0.8333, 0.6667, 0.2291], ["Ga", 0.8333, 0.1667, 0.2291], ["N", 0.1667, 0.6667, 0.2432], ["N", 0.3333, 1.0, 0.2432], ["N", 0.1667, 0.1667, 0.2432], ["N", 0.3333, 0.5, 0.2432], ["N", 0.5, 0.8333, 0.2432], ["N", 0.5, 0.3333, 0.2432], ["N", 0.6667, 0.6667, 0.2432], ["N", 0.8333, 1.0, 0.2432], ["N", 0.6667, 0.1667, 0.2432], ["N", 0.8333, 0.5, 0.2432], ["N", 0.0, 0.8333, 0.2432], ["N", 1.0, 0.3333, 0.2432], ["H", 0.3333, 1.0, 0.2657], ["H", 0.1667, 0.1667, 0.2657], ["H", 0.3333, 0.5, 0.2657], ["H", 0.5, 0.8333, 0.2657], ["H", 0.6667, 0.6667, 0.2657], ["H", 0.6667, 0.1667, 0.2657], ["H", 0.8333, 0.5, 0.2657], ["H", 0.0, 0.8333, 0.2657], ["H", 1.0, 0.3333, 0.2657], ["O", 0.9804, 0.9588, 0.9586], ["Al", 0.5224, 0.8423, 0.9419], ["O", 0.7985, 0.9655, 0.7446], ["O", 0.8253, 0.5619, 0.7464], ["O", 0.1716, 0.3175, 0.6622], ["O", 0.999, 0.4374, 0.7448], ["O", 0.0026, 0.1374, 0.7134], ["O", 0.6521, 0.3665, 0.9559], ["O", 0.7195, 0.5409, 0.899], ["O", 0.6586, 0.0539, 0.8002], ["O", 0.6654, 0.4229, 0.8348], ["O", 0.4917, 0.302, 0.8879], ["Zr", 0.8849, 0.4671, 0.8272], ["Zr", 0.9992, 0.7397, 0.7589], ["Zr", 0.6227, 0.8234, 0.8782], ["O", 0.6629, 0.9865, 0.9137], ["O", 0.9719, 0.2161, 0.7802], ["O", 0.772, 0.3771, 0.7874], ["Al", 0.8164, 0.4978, 0.6745], ["Al", 0.8025, 0.3778, 0.7467], ["O", 0.0393, 0.904, 0.7855], ["Zr", 0.0665, 0.5217, 0.7028], ["O", 0.8044, 0.7944, 0.6949], ["Zr", 0.412, 0.5962, 0.7448], ["O", 0.4652, 0.9573, 0.9585], ["O", 0.9579, 0.1809, 0.9078], ["Zr", 0.5214, 0.9978, 0.8372], ["Zr", 0.0148, 0.055, 0.7619], ["Al", 0.6609, 0.5161, 0.7325], ["O", 0.5231, 0.66, 0.7063], ["Zr", 0.6798, 0.1769, 0.6912], ["O", 0.6744, 0.6876, 0.8585], ["Al", 0.3081, 0.3239, 0.7954], ["O", 0.9714, 0.4793, 0.9586], ["O", 0.1414, 0.4414, 0.9092], ["O", 0.1803, 0.7527, 0.7614], ["O", 0.63, 0.8009, 0.6591], ["O", 0.3671, 0.1469, 0.9643], ["O", 0.7336, 0.193, 0.737], ["Zr", 0.1878, 0.1966, 0.6924], ["O", 0.5706, 0.5605, 0.7585], ["O", 0.4867, 0.7212, 0.9122], ["O", 0.4416, 0.4392, 0.8213], ["O", 0.9836, 0.7304, 0.9141], ["Al", 0.6411, 0.6559, 0.6786], ["O", 0.8514, 0.3497, 0.9131], ["O", 0.0294, 0.6756, 0.7072], ["O", 0.524, 0.4996, 0.6562], ["O", 0.4292, 0.279, 0.7812], ["O", 0.6105, 0.3455, 0.7444], ["Al", 0.3366, 0.8543, 0.7443], ["Al", 0.1137, 0.078, 0.8393], ["O", 0.462, 0.7965, 0.7538], ["Al", 0.0, 0.3488, 0.9379], ["O", 0.1853, 0.8779, 0.6581], ["O", 0.8608, 0.6656, 0.963], ["Al", 0.9027, 0.8303, 0.8117], ["Zr", 0.538, 0.4718, 0.8612], ["O", 0.833, 0.6567, 0.7997], ["O", 0.8417, 0.2833, 0.8472], ["O", 0.8064, 0.1363, 0.6635], ["Zr", 0.8238, 0.9841, 0.6961], ["Zr", 0.0207, 0.8416, 0.6879], ["O", 0.0459, 0.4758, 0.8067], ["Al", 0.5058, 0.3424, 0.6764], ["O", 0.3758, 0.6835, 0.9601], ["Zr", 0.6271, 0.4427, 0.7921], ["O", 0.3925, 0.3302, 0.7072], ["Al", 0.0018, 0.8155, 0.9473], ["Al", 0.3455, 0.0097, 0.6789], ["O", 0.9995, 0.8833, 0.7319], ["Zr", 0.8464, 0.0054, 0.9337], ["Zr", 0.445, 0.2936, 0.9315], ["O", 0.6662, 0.3406, 0.6579], ["O", 0.3589, 0.1864, 0.6576], ["Zr", 0.8758, 0.7277, 0.8779], ["O", 0.7311, 0.0178, 0.8562], ["O", 0.9765, 0.4945, 0.6603], ["O", 0.2616, 0.2805, 0.9235], ["O", 0.2587, 0.4372, 0.7735], ["O", 0.1609, 0.394, 0.9612], ["O", 0.5695, 0.1231, 0.8744], ["O", 0.6745, 0.8707, 0.9617], ["Zr", 0.6482, 0.007, 0.7563], ["O", 0.4423, 0.0292, 0.7547], ["O", 0.3622, 0.0272, 0.8414], ["Zr", 0.448, 0.7846, 0.6858], ["O", 0.1647, 0.1624, 0.805], ["O", 0.3137, 0.6677, 0.657], ["O", 0.3703, 0.467, 0.884], ["O", 0.6717, 0.5144, 0.6949], ["O", 0.0047, 0.0042, 0.6635], ["O", 0.4877, 0.9942, 0.6595], ["Zr", 0.8246, 0.5063, 0.9312], ["Zr", 0.8699, 0.1347, 0.8201], ["O", 0.4729, 0.8149, 0.852], ["O", 0.3414, 0.8693, 0.7053], ["O", 0.8562, 0.9592, 0.8044], ["O", 0.2649, 0.5892, 0.7165], ["O", 0.8234, 0.8697, 0.9016], ["O", 0.208, 0.1736, 0.7457], ["O", 0.827, 0.3906, 0.7037], ["O", 0.6325, 0.9749, 0.7059], ["O", 0.351, 0.0629, 0.9121], ["O", 0.8651, 0.6635, 0.6572], ["Al", 0.3866, 0.1211, 0.8749], ["O", 0.0299, 0.1794, 0.8498], ["Zr", 0.3304, 0.5182, 0.93], ["Zr", 0.7621, 0.1795, 0.8866], ["Zr", 0.3998, 0.1834, 0.7406], ["O", 0.2216, 0.0286, 0.7021], ["O", 0.9888, 0.8954, 0.846], ["O", 0.4624, 0.4674, 0.9565], ["Zr", 0.162, 0.2846, 0.8861], ["Al", 0.0766, 0.4017, 0.7759], ["O", 0.943, 0.6195, 0.8558], ["Al", 0.3325, 0.9904, 0.9461], ["O", 0.2358, 0.1523, 0.8681], ["O", 0.1701, 0.8603, 0.9609], ["O", 0.4971, 0.1701, 0.699], ["O", 0.881, 0.1834, 0.9599]]}, "definitions": "The barrier for holes is the channel's valence edge less the insulator's, and that for electrons is the insulator's conduction edge less the channel's. By our own rule, the glass's valence edge passes over one filled level for every 20 anions, which in oxides usually puts it 0.2 to 0.7 eV under the highest, and with nitrogen can put it further. Its conduction edge passes over up to as many empty levels that are spread over fewer than ten atoms.", "run_times": ["r²SCAN and HSE06 on the channel's crystal (4 atoms): 11 s on 16 vCPUs (Intel Xeon).", "melt, quench and vibrations of the glass with PET-MAD, 6 runs (112 atoms): 2,454 to 3,212 s each on 4 vCPUs (AMD EPYC).", "r²SCAN relaxation of the glass in the DFT code, 6 runs (112 atoms): 98 to 473 s each on 16 vCPUs (AMD EPYC, Intel Xeon).", "levels of the glass in the DFT code, once with HSE06 and twice with dielectric-dependent PBE0, 6 runs (112 atoms): 279 to 484 s each on 16 vCPUs (AMD EPYC, Intel Xeon).", "melt and quench of the insulator on the channel with PET-MAD, 10 runs (289 atoms): 643 to 2,499 s each on 16 vCPUs (AMD EPYC, Intel Xeon).", "r²SCAN relaxation of the stack in the DFT code, 10 runs (379 atoms): 356 to 819 s each on 16 vCPUs (AMD EPYC, Intel Xeon)."]}